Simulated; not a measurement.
{"formula": "HoPd2Ge2", "space_group": "I4/mmm", "property": "surface energy and work function", "of": {"face": "(1 0 1)", "terminations": ["Ho, with Pd at 0.97 Å beneath it as cut", "Pd, with Ge at 0.51 Å beneath it as cut"]}, "method": {"name": "r²SCAN on a slab", "program": "our DFT code", "known_error": "In our r²SCAN tests, work functions were 0.2 eV too low on average and up to 0.7 (37 faces of 16 crystals), and five elements' mean surface energies within 21% of measurement; compounds' are untested."}, "notes": ["The surface stress is rough: in our test on one face of a metal, it went from 0.8 to 1.9 N/m with the mesh and the thickness.", "The cut breaks 17.3 Ho–Ge (3.21 Å), 17.3 Ho–Pd (3.30 Å), 8.6 Pd–Ge (2.49 Å) and 8.6 Pd–Pd (2.98 Å) bonds per nm², for the two new faces together.", "The slab's two sides differ, so its energy and stress are their means, and any pair of numbers is in the order of the terminations.", "The slab is bare and stoichiometric. A learned potential (PET-OMat) chose its cut and starting positions, from which r²SCAN relaxed it, with its middle held. A reconstruction may have been missed, and no other thickness was tried.", "The remaining notes are on the crystal's structure and ground state.", "Ho is calculated as trivalent, with its 4f electrons held in the core, so their moment and levels are left out. Its PAW file is pslibrary's, regenerated with an added f projector that was set by agreement with VASP."], "values": {"mean_surface_energy_J_per_m2": 1.33, "work_function_eV": [2.84, 4.81], "mean_tensile_surface_stress_averaged_over_directions_N_per_m": 0.9, "outer_atoms_move_out_from_slab_middle_A": [{"Ho": -0.47}, {"Pd": -0.34}]}, "structure": {"cell": {"a": 4.211, "c": 10.146}, "sites": [["Ho", "2a", 0, 0, 0], ["Pd", "4d", 0, 0.5, 0.25], ["Ge", "4e", 0, 0, 0.3816]], "relaxed_in": "r²SCAN", "starting_structure": "a measured one from the Crystallography Open Database", "slab": {"atoms": 20, "thickness_A": 15.6, "surface_cell": {"a": 4.21, "b": 5.88, "gamma": 111.0}}}, "ground_state": {"method": "r²SCAN", "program": "our DFT code", "energy_above_hull_meV_per_atom": 0, "magnetic_order_without_4f_moments": "none"}, "notes_on_the_results": {"notes": ["Another cut of this face gives 1.3 J/m²."]}, "run_times": {"this_property": ["The learned potential PET-OMat, first guess at the structure, which DFT may not use (5 atoms): 9 s on 4 vCPUs (AMD EPYC).", "The learned potential PET-OMat, screening and relaxations of candidate slabs, 3 runs (at most 112 atoms): from 28 s (1 face) to 2.0 min (12 faces) on 16 vCPUs (AMD EPYC), summing to 3.2 min.", "Our DFT code, r²SCAN relaxation in a fixed cell, 4 runs (cell with vacuum): from 37 s (15 atoms, 81 k-points, 4 steps) to 5.9 min (40 atoms, 36 k-points, 7 steps) on 16 vCPUs (AMD EPYC), summing to 15 min.", "Our DFT code, r²SCAN single point, 4 runs: from 18 s (10 atoms, 1,105 k-points) to 3.5 min (40 atoms, 65 k-points, cell with vacuum) on 16 vCPUs, summing to 7.9 min.", "Our DFT code, r²SCAN single point, 4 runs: from 28 s (5 atoms, 13×13×13 k-mesh) to 2.7 min (5 atoms, 2,275 k-points) on 4 vCPUs (Intel Xeon), summing to 6.9 min.", "Together these used 7.3 vCPU-hours.", "These runs were for 4 cuts of its faces together."]}}